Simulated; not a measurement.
{"formula": "GaP", "space_group": "F-43m", "property": "relaxed structure and ground state", "method": {"name": "PBEsol", "program": "VASP 6.6.1", "in_general": "The crystal is relaxed with density functional theory in VASP, a plane-wave PAW code, using PBEsol, a GGA functional, with spin. DFT starts from a learned potential's guess (PET-MAD or PET-OMat) where that lies near the starting structure, and from the starting structure too where the guess goes far. A few collinear magnetic orders are tried wherever a moment survives, and the relaxation keeps the starting symmetry unless such an order lowers it. All this is at 0 K, for perfectly ordered crystals, without zero-point energy, spin–orbit coupling, a Hubbard U or long-range dispersion forces. VASP gives the energies, forces and stresses, and our own optimiser moves the atoms and the cell, with the stress corrected for the finite cutoff."}, "structure": {"cell": {"a": 5.443}, "sites": [["Ga", "4a", 0, 0, 0], ["P", "4c", 0.25, 0.25, 0.25]], "relaxed_in": "PBEsol", "starting_structure": "a measured one from the Crystallography Open Database", "before_relaxation": {"space_group": "F-43m", "cell": {"a": 5.45}, "sites": [["Ga", "4a", 0, 0, 0], ["P", "4c", 0.25, 0.25, 0.25]]}}, "values": {"volume_Å3_per_atom": 20.16, "density_g_per_cm3": 4.15, "formation_energy_eV_per_atom": -0.404, "band_gap_eV": 1.45, "least_direct_gap_eV": 1.78, "magnetic_order": "none"}, "measured": ["Measured at an unlisted temperature: a = 5.450 Å (Wyckoff, Crystal Structures, volume 1, 1963; COD 9008846). The relaxed volume is 0.4% smaller."], "notes_on_the_results": {"notes": ["Relaxed GaP: space group F-43m, 2 atoms in the primitive cell, 20.16 Å³ per atom, 4.15 g/cm³", "Neighbours: Ga has 4 P at 2.36 Å [GaP₄ tetrahedron]. P has 4 Ga at 2.36 Å. The shortest Ga–Ga distance is 3.85 Å.", "Formation energy: −0.404 eV per atom, from α-Ga (space group Cmce) and black P (space group Cmce; measured enthalpies start from red P or else from white P, which lies higher).", "Magnetism: no moments survive from a start with parallel spins.", "Band gap (PBEsol): 1.45 eV, indirect, from Γ to a point near k = (0.85, 0, 0). The least direct gap is 1.78 eV, at Γ. Here k is in the reciprocal axes of the conventional cell."]}, "run_times": {"this_calculation": ["VASP, PBEsol single point, 2 runs (2 atoms): 4 s (5×5×5 k-mesh, spin-polarised, light settings) and 6 s (8×8×8 k-mesh) on 16 vCPUs (AMD EPYC).", "The learned potential PET-OMat, finite-difference Hessian to precondition DFT's relaxation (2 atoms): 13 s on 4 vCPUs (AMD EPYC).", "VASP, PBEsol relaxation (2 atoms, 5×5×5 k-mesh, 3 steps): 11 s on 16 vCPUs (AMD EPYC).", "VASP, PBEsol single point with band energies (2 atoms, 6×6×6 k-mesh, bands at 82 k-points): 11 s on 16 vCPUs (AMD EPYC).", "Together these used 9.4 vCPU-minutes."]}}